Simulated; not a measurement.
{"formula": "PbSbO2Cl", "space_group": "Cmcm", "property": "band gap", "method": {"name": "HSE06, without phonons or spin–orbit coupling, but for the values that name the coupling", "program": "dft", "known_error": "In our tests on ten halides of Tl or Pb, HSE06 without spin–orbit coupling missed the measured gap by 0.3 eV on average, either way."}, "notes": ["The change that spin–orbit coupling makes to the gap is from HSE06 made self-consistent with it.", "In our tests on five halides of Tl or Pb, HSE06's gap with the coupling was 0.4 to 1.0 eV narrower than the measured one."], "structure": {"cell": {"a": 5.632, "b": 12.356, "c": 5.457}, "sites": [["Pb", "4c", 0, 0.1178, 0.25], ["Sb", "4c", 0, 0.4215, 0.25], ["O", "8e", 0.2741, 0, 0], ["Cl", "4c", 0, 0.7569, 0.25]], "relaxed_in": "r²SCAN", "starting_structure": "a measured one from the Crystallography Open Database"}, "values": {"band_gap_eV": 2.84, "gap_type": "direct", "valence_top_at": "Γ", "conduction_bottom_at": "Γ", "least_direct_gap_eV": 2.84, "band_gap_with_spin_orbit_eV": 2.68, "least_direct_gap_with_spin_orbit_eV": 2.68}, "ground_state": {"method": "r²SCAN", "program": "dft", "energy_above_hull_meV_per_atom": 0, "band_gap_eV": 2.36, "band_gap_with_spin_orbit_eV": 2.2, "magnetic_order": "none"}, "run_times": {"this_property": ["HSE06 single point with band energies, 2 runs (10 atoms): 14 s (3×3×3 k-mesh, bands at 1 k-point) and 19 s (48 k-points, bands at 2 k-points) on 16 vCPUs (AMD EPYC).", "HSE06+SOC single point with band energies (10 atoms, 3×3×3 k-mesh, bands at 1 k-point): 1.7 min on 16 vCPUs (AMD EPYC).", "Together these used 35 vCPU-minutes."]}}